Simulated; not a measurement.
{"formula": "Tl2CuBr4", "space_group": "P4/mmm", "property": "relaxed structure and formation energy", "method": {"name": "r²SCAN+rVV10", "program": "our DFT code"}, "notes": ["A learned potential took the relaxation's first steps, and DFT finished it. No distortion of lower symmetry was looked for, except any that an order of spins or orbitals brings, so the crystal may be unstable against one.", "The values with spin–orbit coupling rest on a further run, with no atom moved and the spins started along c. All the others leave it out. In our tests on six compounds, our DFT code and VASP differed by 0.01 eV per atom on average in the coupling's effect on the formation energy.", "The hull is built from a list of measured and predicted phases of these elements, in the same method. Most of those were relaxed by a learned potential and then loosely by DFT, which in a few left the potential's cell as it was.", "In our tests the cohesive energies of 22 transition metals missed by 0.4 eV per atom on average, and a compound carries its elements' errors in proportion.", "Without spin–orbit coupling, which lowers free atoms of Tl, Pb, Bi and Po, the cohesive energy is too high.", "Through its 8 Br, Tl shares faces with 2 Tl, edges with 4 Tl and 4 Cu, and corners with 8 Tl. Through its 4 Br, Cu shares edges with 8 Tl.", "The formation energy is relative to hcp Tl, fcc Cu and solid Br₂.", "Our list of phases has no other structure of this formula, so none was compared.", "r²SCAN binds monovalent Cu in halides too weakly against divalent Cu and the metal, by 0.3 to 0.5 eV for each Cu atom in our tests against measurement. So it makes the real CuCl, CuBr and CuI unstable, and halides with less Cu too stable.", "A non-collinear magnetic order, of which none was calculated, may be lower.", "Its gap is called direct or indirect in the zone of the magnetic cell, which is twice as large as the crystal's primitive cell and folds its bands.", "Without a U, the gap in r²SCAN+rVV10 of a compound with moments on an open d shell can be several times too narrow.", "r²SCAN+rVV10 can choose the wrong magnetic order, or give one to a crystal that really has none."], "values": {"formation_energy_eV_per_atom": -0.688, "energy_above_hull_meV_per_atom": 39, "cohesive_energy_eV_per_atom": 2.8, "band_gap_eV": 0.79, "gap_is_direct": false, "least_direct_gap_eV": 0.89, "density_g_per_cm3": 5.64, "volume_Å3_per_atom": 33.29, "magnetic_order": "antiferromagnetic", "kind_of_order_is_decided_in_this_method": true, "net_moment_μB_per_formula_unit": 0.0, "formation_energy_with_spin_orbit_eV_per_atom": -0.637, "band_gap_with_spin_orbit_eV": 0.76, "dimensions_of_bonding": 3, "is_polar": false, "nearest_neighbours_Å": {"Cu–Br": 2.42, "Tl–Br": 3.38}, "neighbours": {"Tl": "8 Br at 3.38 Å [TlBr₈ cube]", "Cu": "4 Br at 2.42 Å [CuBr₄ square]", "Br": "1 Cu at 2.42 Å and 4 Tl at 3.38 Å"}, "lowest_mixture_of_other_formulas": [{"formula": "TlCuBr3", "space_group": "P2_1/c", "share_of_atoms": 0.714, "formation_energy_eV_per_atom": -0.636, "structure_is_by_analogy": true}, {"formula": "TlBr", "space_group": "Pm-3m", "share_of_atoms": 0.286, "formation_energy_eV_per_atom": -0.954, "structure_is_from": "the Materials Project"}], "energy_above_that_mixture_meV_per_atom": 39}, "structure": {"cell": {"a": 7.418, "c": 4.234}, "sites": [["Tl", "2e", 0, 0.5, 0.5], ["Cu", "1a", 0, 0, 0], ["Br", "4j", 0.2309, 0.2309, 0]], "relaxed_in": "r²SCAN+rVV10", "before_relaxation": {"source": "a calculated one, made by putting other elements into a structure from the Materials Project or the Crystallography Open Database and relaxing it with the learned potential PET-OMat", "space_group": "P4/mmm", "cell": {"a": 7.539, "c": 4.446}, "sites": [["Tl", "2e", 0, 0.5, 0.5], ["Cu", "1a", 0, 0, 0], ["Br", "4j", 0.2291, 0.2291, 0]]}}, "notes_on_the_results": {"notes": ["The relaxed crystal is itself among the listed phases, one from Alexandria."], "on_the_method": {"known_error": "On compounds with a large volume per atom in our tests, it missed measured formation enthalpies by 0.06 eV per atom and volumes by 1.7% on average. Its competing phases and elements may have used any of our builds. Put on one zero, their energies agreed within 0.13 meV per atom in nine of ten, but about one magnetic run in fifty ended in another state."}}, "run_times": {"relaxation_and_ground_state": ["The learned potential PET-MAD, first guess at the structure, which DFT may not use (7 atoms): 18 s on 4 vCPUs (Intel Xeon).", "Our DFT code, r²SCAN+rVV10 single point, 11 runs: from 4 s (7 atoms, 72 k-points, light settings) to 10 s (14 atoms, 40 k-points, spin-polarised, light settings) on 4 vCPUs, summing to 76 s.", "Our DFT code, r²SCAN+rVV10 single point (14 atoms, 48 k-points, spin-polarised, light settings): 9 s on 16 vCPUs (AMD EPYC).", "Our DFT code, r²SCAN+rVV10 relaxation, 3 runs (spin-polarised): from 8 s (7 atoms, 160 k-points, 2 steps) to 12 s (7 atoms, 72 k-points, 6 steps) on 16 vCPUs, summing to 31 s.", "Our DFT code, r²SCAN+rVV10 single point with band energies, 3 runs (14 atoms, spin-polarised): from 8 s (96 k-points, bands at 8 k-points) to 24 s (96 k-points, bands at 37 k-points) on 16 vCPUs (Intel Xeon), summing to 43 s.", "Our DFT code, r²SCAN+rVV10+SOC single point with band energies (14 atoms, 3×3×3 k-mesh, bands at 8 k-points): 17 s on 16 vCPUs (AMD EPYC).", "Together these used 33 vCPU-minutes."]}}